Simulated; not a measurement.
{"formula": "GaP2O6F", "space_group": "C2/c", "property": "orbital make-up of the electronic states", "method": {"name": "r²SCAN, with Löwdin's projections of the states", "program": "our DFT code", "known_error": "In our tests on 61 crystals, our DFT code and VASP agreed within 0.05 eV on a centre and 1 point on a share nine times in ten, but another choice of orbitals often changes a share by 10 to 60% of itself, and typically moves a centre by 0.1 eV, or by 0.3 for an early metal's d and 0.7 for a metal's p."}, "notes": ["Our DFT code projects the states on free atoms' orbitals, made orthogonal by Löwdin's method, and our own script averages over energy, so counts and shares are approximate.", "A shell's centre is the mean energy of the middle 80% of its filled states, over all its element's atoms, and its marks are the means around their 10% and 90% points. Its count includes its share of the bonds, so a formally empty shell has one too.", "What a shell has below the lowest energy that is counted, as in the 2s bands of N, O and F, is left out, so its count can be short.", "Energies are from the valence-band top, and states are counted down to −12 eV, or −17 for Ga 4s. A shell may have gaps between its marks, so its centre is a mean and needn't be a level. Weight in a distant band can pull a mark far out, and the centre too.", "The shares of the highest filled and the lowest empty state are means over any states that are degenerate with them. Those within 0.3 eV can differ, since a flatter band nearby can outweigh that state.", "The remaining notes are on the crystal's structure and ground state.", "The gap in r²SCAN is typically 20 to 30% too narrow, by our tests."], "caution": "Some of these results are doubtful; see the notes after them.", "structure": {"cell": {"a": 10.956, "b": 11.875, "c": 4.208, "beta": 111.11}, "sites": [["Ga", "4e", 0, 0.2237, 0.25], ["P", "8f", 0.2322, 0.4203, 0.5541], ["O", "8f", 0.1279, 0.1073, 0.369], ["O", "8f", 0.1324, 0.3369, 0.3649], ["O", "8f", 0.2045, 0.4575, 0.8809], ["F", "4e", 0, 0.774, 0.25]], "relaxed_in": "r²SCAN", "starting_structure": "a calculated one from the Alexandria database"}, "values": {"filled_shells": {"Ga 4s": {"electrons_per_atom": 0.5, "centre_eV": -7.2, "lower_mark_eV": -8.9, "upper_mark_eV": -3.8}, "Ga 4p": {"electrons_per_atom": 0.7, "centre_eV": -4.73, "lower_mark_eV": -7.1, "upper_mark_eV": -1.9}, "P 3p": {"electrons_per_atom": 1.1, "centre_eV": -5.78, "lower_mark_eV": -9.7, "upper_mark_eV": -2.0}, "O 2p": {"electrons_per_atom": 5.0, "centre_eV": -3.03, "lower_mark_eV": -7.7, "upper_mark_eV": -0.6}, "F 2p": {"electrons_per_atom": 5.6, "centre_eV": -1.15, "lower_mark_eV": -3.0, "upper_mark_eV": -0.4}}, "shares_within_0.3_eV_of_the_valence_band_top_percent": {"O 2p": 81, "F 2p": 17, "the rest": 1}, "shares_within_0.3_eV_of_the_conduction_band_bottom_percent": {"Ga 4s": 46, "O 2p": 8, "Ga 4p": 2, "P 3p": 1, "the rest": 43}, "shares_of_the_highest_filled_state_percent": {"O 2p": 97, "F 2p": 2, "the rest": 1}, "shares_of_the_lowest_empty_state_percent": {"Ga 4s": 47, "O 2p": 7, "P 3p": 1, "the rest": 46}}, "ground_state": {"method": "r²SCAN", "program": "our DFT code", "energy_above_hull_meV_per_atom": 73, "magnetic_order": "none"}, "notes_on_the_results": {"notes": ["The rest of the states lies in shells that aren't named, such as most elements' outer s, or in no orbital, as between the atoms. At the conduction-band bottom it is so large that the named shells are a poor description."]}, "run_times": {"this_property": ["Our DFT code, r²SCAN single point with density of states (20 atoms, 112 k-points, 686-point k-mesh for the density of states): 31 s on 16 vCPUs (AMD EPYC)."]}}